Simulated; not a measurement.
{"formula": "K3BeF5", "space_group": "I4/mcm", "property": "electronic permittivity and Born charges", "method": {"name": "HSE06 perturbation theory, with the ions held, on the structure from r²SCAN", "program": "dft", "known_error": "In our tests of HSE06 on 19 crystals without moments, the electronic permittivity was typically 2% from the measured one, and at worst 35% too low."}, "notes": ["The indices and the reflectance, at normal incidence, hold well below the gap and above the vibrations, and the polarisability is by Clausius and Mossotti's relation. A single permittivity is a mean over directions, and the single index and the reflectance follow from the mean electronic permittivity. The principal indices are listed lowest first, and the birefringence is their spread.", "Tensors have x along a and y in the plane of a and b, and a Born tensor is that of the atom at its site's listed position, with a row for each direction of the field. An element's sites are numbered in the structure's order.", "The structure's stability wasn't tested in HSE06.", "The remaining notes are on the crystal's structure and ground state.", "A measured crystal that otherwise matches it is reported with a distortion to a lower symmetry, which the calculated one lacks.", "The gap of a halide in r²SCAN is typically 25 to 35% too narrow, by our tests."], "structure": {"cell": {"a": 7.08, "c": 10.74}, "sites": [["K", "4a", 0, 0, 0.25], ["K", "8h", 0.1783, 0.6783, 0], ["Be", "4b", 0, 0.5, 0.25], ["F", "4c", 0, 0, 0], ["F", "16l", 0.1249, 0.6249, 0.3355]], "relaxed_in": "r²SCAN", "starting_structure": "a measured one from the Crystallography Open Database"}, "values": {"electronic_permittivity": 1.91, "refractive_index": 1.38, "principal_refractive_indices": [1.382, 1.382, 1.383], "birefringence": 0.001, "reflectance_below_the_gap": 0.026, "electronic_polarisability_Å3_per_formula_unit": 7.48, "electronic_permittivity_tensor": [[1.91, 0, 0], [0, 1.91, 0], [0, 0, 1.91]], "born_charges_e": [{"site": "K1", "mean": 1.17, "tensor": [[1.15, 0, 0], [0, 1.15, 0], [0, 0, 1.22]]}, {"site": "K2", "mean": 1.17, "tensor": [[1.19, -0.02, 0], [-0.02, 1.19, 0], [0, 0, 1.12]]}, {"site": "Be", "mean": 1.73, "tensor": [[1.68, 0, 0], [0, 1.68, 0], [0, 0, 1.84]]}, {"site": "F1", "mean": -1.14, "tensor": [[-1.15, 0.01, 0], [-0.01, -1.15, 0], [0, 0, -1.11]]}, {"site": "F2", "mean": -1.02, "tensor": [[-1.01, -0.13, -0.14], [-0.13, -1.01, -0.14], [-0.15, -0.15, -1.05]]}]}, "ground_state": {"method": "r²SCAN", "program": "dft", "energy_above_hull_meV_per_atom": 0, "magnetic_order": "none"}, "notes_on_the_results": {"notes": ["The remaining notes are on the crystal's structure and ground state.", "The crystal's relaxation began in space group P4/ncc with 36 atoms in the primitive cell, and ended within 0.03 Å of the higher symmetry of space group I4/mcm."]}, "run_times": {"this_property": ["HSE06 single point (18 atoms, 2×2×2 k-mesh): 7 s on 16 vCPUs (AMD EPYC).", "HSE06 DFPT permittivity and Born charges with their ground state (18 atoms, 2×2×2 k-mesh, further k-points of its own for the field's response): 28 s on 16 vCPUs (AMD EPYC).", "Together these used 9.3 vCPU-minutes."]}}